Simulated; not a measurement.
{"formula": "Zr2CoN", "space_group": "Cmcm", "property": "Bader charges", "method": {"name": "r²SCAN, with Bader's analysis of the density", "program": "our DFT code", "known_error": "In our tests on over 100 crystals, our DFT code's and VASP's mean charges of an element differed by 0.01 e in the median, and by about 0.3 e at most, in perchlorates, where our DFT code's match a calculation with all the electrons."}, "notes": ["Sites are numbered by element in the order of the structure's list, and are given only where an element's atoms differ by 0.05 e or more.", "A Bader charge is not an oxidation state: in a salt it's usually smaller, and in an alloy it also counts how the atoms share the space.", "Our own script averages the atoms' charges, and gives any maximum of the density on a bond between two like atoms of a non-metal or metalloid to those atoms.", "Electrons between the atoms, as in an electride, count as an atom's unless the density has a maximum there.", "The remaining notes are on the crystal's structure and ground state.", "r²SCAN can give a metal moments that are too large, or that the real one lacks, and can choose the wrong order."], "structure": {"cell": {"a": 3.381, "b": 20.344, "c": 3.349}, "sites": [["Zr", "4c", 0, 0.0845, 0.25], ["Zr", "4c", 0, 0.3035, 0.25], ["Co", "4c", 0, 0.4605, 0.25], ["N", "4c", 0, 0.1947, 0.25]], "relaxed_in": "r²SCAN", "starting_structure": "a calculated one from the Alexandria database"}, "values": {"mean_charges_e": {"Zr": 1.62, "Co": -1.27, "N": -1.97}, "charges_of_unlike_sites_e": {"Zr1": 1.42, "Zr2": 1.82}, "mean_basin_volumes_Å3": {"Zr": 13.5, "Co": 17.2, "N": 13.3}}, "ground_state": {"method": "r²SCAN", "program": "our DFT code", "energy_above_hull_meV_per_atom": 86, "magnetic_order": "antiferromagnetic"}, "run_times": {"this_property": ["Our DFT code, r²SCAN single point with Bader charges (16 atoms, 440 k-points, spin-polarised): 64 s on 16 vCPUs (AMD EPYC)."]}}